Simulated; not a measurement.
{"formula": "CsCuMn2I8", "space_group": "P-3", "property": "plasma frequency and Fermi velocity", "method": {"name": "r²SCAN+U+rVV10 (U = 1.7 eV on Mn)", "program": "The DFT code and BoltzTraP2 26.3.1", "known_error": "In our tests on 28 metals, its plasma frequencies missed the measured ones by 13% in the median and were mostly too high, most of all in the magnets Fe and FeSn, at 1.7 and 2.6 times the measured."}, "notes": ["BoltzTraP2 interpolated the bands from 266 irreducible k-points. The sums over the Fermi surface are at 300 K, without spin–orbit coupling. The plasma frequency is Drude's, unscreened. All electrons are taken to have one mean free path λ, which isn't calculated. Correlations that make electrons heavier are left out.", "These figures depend on the U, and this method can leave a real Mott insulator metallic.", "These are the figures of the magnetic order that is given, and can change much with that order.", "The remaining notes are on the crystal's structure and ground state.", "r²SCAN binds monovalent Cu in halides too weakly against divalent Cu and the metal, by 0.3 to 0.5 eV for each Cu atom in our tests against measurement. So it makes the real CuCl, CuBr and CuI unstable, and halides with less Cu too stable.", "r²SCAN+U+rVV10 can choose the wrong magnetic order, or give one to a crystal that really has none."], "caution": "The crystal's structure or ground state is in some doubt; see the notes after the results.", "values": {"plasma_frequency_eV": 0.88, "rms_fermi_velocity_1e5_m_per_s": 1.72, "resistivity_times_mean_free_path_1e-16_ohm_m2": 117, "lowest_plasma_frequency_eV": 0.81, "highest_plasma_frequency_eV": 0.91, "resistivity_times_mean_free_path_along_best_axis_1e-16_ohm_m2": 104, "resistivity_times_mean_free_path_along_worst_axis_1e-16_ohm_m2": 152, "spin_polarisation_of_current_percent": 100}, "structure": {"cell": {"a": 7.172, "c": 9.952}, "sites": [["Cs", "1a", 0, 0, 0], ["Cu", "1b", 0, 0, 0.5], ["Mn", "2d", "1/3", "2/3", 0.2666], ["I", "2d", "1/3", "2/3", -0.0009], ["I", "6g", -0.0266, 0.298, 0.3372]], "relaxed_in": "r²SCAN+U+rVV10 (U = 1.7 eV on Mn)", "starting_structure": "a calculated one from the Alexandria database"}, "ground_state": {"method": "r²SCAN+U+rVV10", "program": "dft", "energy_above_hull_meV_per_atom": 96, "magnetic_order": "ferrimagnetic"}, "notes_on_the_results": {"notes": ["The plasma frequency is 0.91 eV in the ab plane and 0.81 along c, with a root mean square of 0.88.", "The resistivity times λ is 104 × 10⁻¹⁶ Ω m² in the ab plane and 152 along c, with a harmonic mean of 117.", "The mean plasma frequency is 0.88 eV for the majority spin and 0.00 eV for the minority spin, which add in squares. In these sums the two spins have 0.37 and 0.00 states per eV and atom. With one relaxation time, the current's spin polarisation is 100%, in favour of the majority spin.", "The remaining notes are on the crystal's structure and ground state.", "The Mn ions lie on a symmetry axis and, by a rough count from the net moment, may have their d level partly filled. Uniform strains that split it led to no clearly lower state, but no run started from a Jahn–Teller distortion that alternates from ion to ion. So r²SCAN+U+rVV10 could have missed a gap that needs such a distortion, or an order of the orbitals or charges.", "The crystal comes out as a metal with its U, which suits insulators: a U favours moments, and an order of charges or orbitals that would open a gap can be missed."]}, "run_times": {"this_property": ["r²SCAN+U+rVV10 single point with band energies, 5 runs (12 atoms, 192 k-points, spin-polarised): from 43 s (bands at 38 k-points) to 2.4 min (bands at 320 k-points) on 16 vCPUs (Intel Xeon), summing to 7.8 min.", "BoltzTraP2, band interpolation and Boltzmann transport, 3 runs (12 atoms, 13 bands): from 3 s (38 irreducible k-points) to 3 s (266 irreducible k-points) on 4 vCPUs (AMD EPYC), summing to 9 s.", "Together these used 2.1 vCPU-hours."]}}